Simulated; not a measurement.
{"step": "Si• + HF → Si–F + H", "site": "a dangling bond on Si, backed by three C", "place": "0.2 Å into the 4H-SiC from interface 1, 4H-SiC(1-100) under SiO₂", "stack": "SiO₂ on 4H-SiC(1-100)", "series": ["a molecule that passivates one dangling bond and frees an H atom (at H162, a dangling bond on Si, backed by three C) in a stack of SiO₂ on 4H-SiC(1-100), by the molecule"], "model": "The clean cell has 265 atoms and is 12.3 × 10.1 Å in the plane. It repeats 13 Å of 4H-SiC and 12 Å of amorphous SiO₂, with no vacuum. In the plane the 4H-SiC has r²SCAN's lattice constant (a = 3.078 Å). The film is one small, fully bonded network of about 2.2 g/cm³, which stands in for the glass. Interface 1 has seven Si–O, four C–Si and three C–O bonds to the film. Interface 2 has seven Si–O, five C–Si and two C–O bonds to the film. The cell is one of 48 networks that were annealed by switching bonds under a model of springs, with four H atoms on chosen sorts of site. The learned potential PET-MAD relaxed the lowest, and r²SCAN chose among eight for a low energy, a clean gap, a small field in the channel and a usual density. The cell was aged until 47 anneals and pushes with PET-MAD proposed nothing that r²SCAN put 0.01 eV lower. r²SCAN then relaxed its atoms and its period. A real interface has many local structures, and this is only one.", "method": "Plane-wave PAW DFT in our DFT code, with waves that fade out about a cutoff of 510 eV and end at 561, the one k-point (¼, ¼, ¼) and 0.01 eV of Gaussian smearing. A model of springs sketched routes for this step, with its possible partners and the sides from which they meet. A learned potential followed those, and proposed 3 routes. The meta-GGA r²SCAN took a single point at each one's top, and relaxed the ends of each, with all atoms free in a fixed lattice. It ran a climbing-image nudged elastic band of five inner images on 1 of them. The screened hybrid HSE06 then relaxed that route's ends and band again. The values in the double range-separated hybrid HISS and the long-range corrected hybrid LC-ωPBE are single points on HSE06's structures. The values in r²SCAN+rVV10 and the GGA RPBE are single points on r²SCAN's structures. The periodic images of each stage's fitted dipole are removed by this study's own model of layered dielectrics. Every functional's start, top and end were solved with a search for lower electronic states. This is one step at one site of one model, and another mechanism can be lower. The energies have no vibrations, tunnelling or temperature.", "known_errors": "Against 10 measured activation energies of H₂'s reaction with dangling bonds and of the H's loss, with zero-point terms, HSE06 was 0.35 eV off on average (16% of their size). That missed our marks, but beat predicting no change between like cases. The others' mean misses were: HISS 0.36 eV (17%), r²SCAN 0.39 eV (18%). At the Si and Ge of a channel, its barriers counted from H₂ in the gas were on average 0.33 eV too low (21%), and its energies to free an H atom 0.48 eV too high (18%). Some of the measured barriers count from H₂ dissolved in the oxide, which could move that first error by 0.1 eV (6%) either way. Those are all in Si, SiGe, SiC or SiO₂, and no other material's, passivant's or step's energy was checked. In 162 cases drawn at random, a wider search from another seed found a top over 0.1 eV lower in r²SCAN for 11, by up to 1.05 eV (65% of its barrier). In 124 cases, VASP's r²SCAN barrier on the same structures differed by 0.01 eV on average (0.9%). A site alone was relaxed once from the clean stack's structure, with no search for lower forms. ", "notes": ["In HSE06 and r²SCAN the H that is given off ends bonded to O246, and not as a free atom.", "In HSE06 and r²SCAN the top still has the start's bonds unstretched. They change between other images, where a top of their own wasn't climbed, and could be higher.", "In r²SCAN another route's end, with the products placed otherwise, lies 0.24 eV under this one's, so the barrier from there is that much higher."], "conventions": "The reaction energy is the end's less the start's. Each is this route's own local minimum, with the reactants or the products side by side, and their lowest form can lie well under it. Atoms keep their numbers in the clean stack, but for added ones and the site's own H, which follow those, and z runs across the layers. Each near atom is given in one periodic image, so a bond may cross the cell's edge. An IAO charge is an atom's charge in our DFT code's intrinsic atomic orbitals.", "bonds_in_HSE06": {"broken": ["F266–H267"], "formed": ["Si154–F266", "O246–H267"]}, "barrier_eV": {"HSE06": 0.87, "HISS": 0.99, "LC-ωPBE": 1.07, "r²SCAN": 0.85, "r²SCAN+rVV10": 0.84, "RPBE": 0.9}, "reverse_barrier_eV": {"HSE06": 0.81, "HISS": 0.86, "LC-ωPBE": 0.82, "r²SCAN": 0.85, "r²SCAN+rVV10": 0.85, "RPBE": 0.75}, "reaction_energy_eV": {"HSE06": 0.07, "HISS": 0.13, "LC-ωPBE": 0.25, "r²SCAN": 0.0, "r²SCAN+rVV10": -0.02, "RPBE": 0.15}, "eV over the neutral dangling bond alone and HF in the gas": {"start": {"HSE06": -0.28, "HISS": -0.31, "LC-ωPBE": -0.25, "r²SCAN": -0.41, "r²SCAN+rVV10": -0.56, "RPBE": -0.11}, "top": {"HSE06": 0.6, "HISS": 0.69, "LC-ωPBE": 0.82, "r²SCAN": 0.44, "r²SCAN+rVV10": 0.28, "RPBE": 0.8}, "end": {"HSE06": -0.21, "HISS": -0.18, "LC-ωPBE": 0.0, "r²SCAN": -0.41, "r²SCAN+rVV10": -0.57, "RPBE": 0.04}}, "eV over the neutral passivated site alone and a free H atom": {"start": {"HSE06": 0.14, "HISS": 0.24, "LC-ωPBE": 0.31, "r²SCAN": 0.15, "r²SCAN+rVV10": 0.09, "RPBE": -0.01}, "top": {"HSE06": 1.01, "HISS": 1.24, "LC-ωPBE": 1.38, "r²SCAN": 1.0, "r²SCAN+rVV10": 0.93, "RPBE": 0.89}, "end": {"HSE06": 0.21, "HISS": 0.37, "LC-ωPBE": 0.56, "r²SCAN": 0.15, "r²SCAN+rVV10": 0.08, "RPBE": 0.14}}, "reaction_energy_between_the_separated_parts_eV": {"HSE06": -0.42, "HISS": -0.55, "LC-ωPBE": -0.56, "r²SCAN": -0.56, "r²SCAN+rVV10": -0.65, "RPBE": -0.1}, "agreement_of_the_functionals": {"spread_of_the_barrier": "0.23 eV, or 26% of HSE06's barrier", "all_give_the_reaction_energy_one_sign": false}, "paths": {"HSE06": {"distance_along_it_angstrom": [0.0, 1.15, 2.25, 3.53, 4.82, 6.0, 7.31], "uncorrected_energy_eV": [0.0, 0.16, 0.2, 0.36, 0.62, 0.87, 0.07], "lengths_angstrom": {"Si154–F266": [5.45, 5.2, 4.52, 3.67, 2.79, 2.37, 1.61], "O246–H267": [2.9, 2.21, 1.85, 1.61, 1.55, 1.63, 0.97], "F266–H267": [0.94, 0.92, 0.93, 0.94, 0.94, 0.96, 2.45]}}, "r²SCAN": {"distance_along_it_angstrom": [0.0, 1.2, 2.35, 3.89, 5.06, 6.26, 7.6], "uncorrected_energy_eV": [0.0, 0.1, 0.19, 0.38, 0.59, 0.85, 0.01], "lengths_angstrom": {"Si154–F266": [5.49, 4.94, 4.53, 3.49, 2.76, 2.38, 1.61], "O246–H267": [2.95, 2.6, 1.92, 1.59, 1.56, 1.66, 0.97], "F266–H267": [0.94, 0.93, 0.93, 0.94, 0.95, 0.96, 2.45]}}}, "hydrogen's_vibrations_in_r²SCAN": {"moving_atoms_with_all_others_held": ["H267"], "harmonic_modes_per_cm": {"start": [609, 734, 3496], "top": [691, 893, 3167], "end": [438, 1011, 3548]}, "note": "The top's unstable mode needs atoms that are held here, so it isn't among these, and the top's zero-point term keeps a mode too many.", "zero_point_energy_to_add_eV": {"barrier": {"H": -0.005, "D": -0.004}, "reverse_barrier": {"H": -0.015, "D": -0.011}, "reaction_energy": {"H": 0.01, "D": 0.007}}}, "rates": {"about": "Estimates as (kT/h) exp(−barrier/kT), with any zero-point term above, and with no entropy or tunnelling. They are for atoms that already lie as at that end, so the supply of a reactant isn't in them. A barrier under 0.15 eV has none, nor has a path with no top between its ends, or an end that is held or that lies over a dip. The isotope ratio is from the harmonic partition functions of the modes above. An error of 0.1 eV is a factor of 18 at 125 °C, and of 6 at 400 °C.", "forward at 125 °C": {"log10_per_second": {"HSE06": 2.0, "HISS": 0.5, "LC-ωPBE": -0.6, "r²SCAN": 2.2, "r²SCAN+rVV10": 2.3, "RPBE": 1.6}, "spread_in_decades": 2.9, "rate_over_that_with_D_for_every_moving_H": 1.1}, "forward at 400 °C": {"log10_per_second": {"HSE06": 6.7, "HISS": 5.8, "LC-ωPBE": 5.2, "r²SCAN": 6.8, "r²SCAN+rVV10": 6.9, "RPBE": 6.4}, "spread_in_decades": 1.7, "rate_over_that_with_D_for_every_moving_H": 1.1}, "reverse at 125 °C": {"log10_per_second": {"HSE06": 2.9, "HISS": 2.2, "LC-ωPBE": 2.7, "r²SCAN": 2.3, "r²SCAN+rVV10": 2.3, "RPBE": 3.6}, "spread_in_decades": 1.4, "rate_over_that_with_D_for_every_moving_H": 1.2}, "reverse at 400 °C": {"log10_per_second": {"HSE06": 7.2, "HISS": 6.8, "LC-ωPBE": 7.1, "r²SCAN": 6.9, "r²SCAN+rVV10": 6.9, "RPBE": 7.6}, "spread_in_decades": 0.8, "rate_over_that_with_D_for_every_moving_H": 1.1}}, "electrons_in_HSE06": {"gap of 4H-SiC, eV": 3.13, "start": {"iao_charges": {"F266": -0.53, "H267": 0.46, "Si154": 0.78}, "hirshfeld_spins": {"Si154": 0.59}, "localised orbitals over the valence edge of 4H-SiC": [{"eV": 1.0, "spin": "up", "filling": 1.0, "largest_shares": {"Si154": 0.5}}, {"eV": 3.31, "spin": "down", "filling": 0.0, "largest_shares": {"Si154": 0.37}}]}, "top": {"iao_charges": {"F266": -0.47, "H267": 0.46, "Si154": 0.86}, "hirshfeld_spins": {"Si154": 0.33, "Si122": 0.07, "Si125": 0.06}, "localised orbitals over the valence edge of 4H-SiC": [{"eV": 2.59, "spin": "up", "filling": 1.0, "largest_shares": {"Si154": 0.3, "Si122": 0.07, "C147": 0.05, "Si125": 0.05}}]}, "end": {"iao_charges": {"F266": -0.54, "H267": 0.45, "Si154": 1.35}, "hirshfeld_spins": {"Si157": 0.2, "Si126": 0.08, "Si125": 0.07, "C159": 0.04}, "localised orbitals over the valence edge of 4H-SiC": [{"eV": 2.94, "spin": "up", "filling": 1.0, "largest_shares": {"Si157": 0.2, "Si126": 0.07, "Si125": 0.06, "C159": 0.06}}]}}, "ends_in_HSE06": {"start": [{"atom": "F266", "bonds_angstrom": {"H267": 0.938}}, {"atom": "H267", "bonds_angstrom": {"F266": 0.938}}, {"atom": "Si154", "bonds_angstrom": {"C147": 1.882, "C148": 1.885, "C156": 1.891}, "bond_angles_degrees": [109.7, 110.1, 110.3]}], "end": [{"atom": "F266", "bonds_angstrom": {"Si154": 1.606}}, {"atom": "H267", "bonds_angstrom": {"O246": 0.969}}, {"atom": "Si154", "bonds_angstrom": {"F266": 1.606, "C148": 1.845, "C147": 1.854, "C156": 1.873}, "bond_angles_degrees": [106.2, 107.4, 109.7, 110.6, 110.7, 112.1]}]}, "near_atoms_in_HSE06_angstrom": {"start": {"H267": [1.85, 2.45, 0.74], "F266": [2.21, 2.27, 1.58], "O246": [1.6, -0.17, -0.47], "Si167": [1.65, -1.79, -0.31], "Si157": [1.64, 0.43, -1.99], "O254": [0.38, -2.4, -1.19], "Si154": [-1.42, 0.39, -2.03], "C148": [0.14, -0.22, -2.9], "O203": [1.65, -2.07, 1.28], "O238": [-1.38, -0.87, 2.43], "O211": [-1.8, 2.27, 0.83], "O225": [1.32, 3.01, -0.78], "C156": [-1.49, 2.28, -2.07], "C159": [1.6, 2.3, -2.02], "Si146": [0.17, -2.1, -2.82], "Si180": [-2.25, 2.96, -0.53], "Si142": [0.06, 2.86, -2.95], "C147": [-2.94, -0.34, -2.86], "O257": [-4.27, -0.18, -0.43], "Si145": [-2.9, -2.21, -2.88], "Si125": [0.12, 0.37, -4.66], "O261": [0.63, -4.8, 0.21], "Si153": [-4.44, 0.32, -1.96], "Si192": [1.14, 4.64, -1.14], "Si141": [-2.97, 2.88, -3.05], "Si122": [-2.95, 0.33, -4.64], "O233": [5.07, 3.27, 1.78]}, "top, those over 0.1 Å from the start": {"H267": [0.0, 0.0, 0.0], "F266": [-0.95, -0.08, -0.05], "Si154": [-1.42, 0.48, -2.31], "O238": [-1.37, -0.89, 2.53]}, "end, those over 0.1 Å from the start": {"H267": [1.02, 0.32, 0.12], "F266": [-1.31, -0.08, -0.52], "Si157": [1.65, 0.5, -2.24]}}, "run_times": ["r²SCAN relaxation in our DFT code (265 atoms): 40 s on 16 vCPUs (AMD EPYC).", "r²SCAN single point with a search for lower states in our DFT code, 2 runs (264 to 265 atoms): 95 to 476 s each on 16 vCPUs (AMD EPYC, Intel Xeon).", "sketches of the reaction's routes from a model of springs, 2 runs: 5 to 6 s each on 2 vCPUs (AMD EPYC).", "searches for saddles and their ends with a learned potential, and not DFT, 2 runs (266 atoms): 102 to 145 s each on one shared H100.", "r²SCAN single point in our DFT code, 11 runs (266 atoms): 73 to 216 s each on 16 vCPUs (AMD EPYC, Intel Xeon).", "r²SCAN relaxation of a reaction's end in our DFT code, 17 runs (264 to 266 atoms): 98 to 590 s each on 16 vCPUs (AMD EPYC, Intel Xeon).", "r²SCAN elastic band in our DFT code (266 atoms): 3,241 s on 16 vCPUs (Intel Xeon).", "r²SCAN single point with a search for lower states in our DFT code, 4 runs (265 to 266 atoms): 11 to 13 s each on one H100.", "r²SCAN relaxation of a reaction's end in our DFT code, 7 runs (265 to 266 atoms): 9 to 18 s each on one H100.", "HSE06 relaxation in our DFT code (265 atoms): 244 s on 16 vCPUs (AMD EPYC).", "HSE06 single point with a search for lower states in our DFT code (265 atoms): 29 s on one H200.", "HSE06 relaxation of a reaction's end in our DFT code, 4 runs (264 to 266 atoms): 12 to 19 s each on one H100.", "HSE06 elastic band in our DFT code (266 atoms): 253 s on one H100.", "HSE06 single point with a search for lower states in our DFT code, 5 runs (264 to 266 atoms): 28 to 33 s each on one H100.", "HISS single point with a search for lower states in our DFT code, 6 runs (264 to 266 atoms): 44 to 60 s each on one H100.", "RPBE single point with a search for lower states in our DFT code, 3 runs (265 to 266 atoms): 10 to 11 s each on one H100.", "RPBE single point with a search for lower states in our DFT code, 3 runs (264 to 266 atoms): 102 to 174 s each on 16 vCPUs (AMD EPYC, AMD EPYC 9755, Intel Xeon 6975P-C).", "r²SCAN+rVV10 single point with a search for lower states in our DFT code, 4 runs (265 to 266 atoms): 10 to 13 s each on one H100.", "r²SCAN+rVV10 single point with a search for lower states in our DFT code, 2 runs (264 to 265 atoms): 130 to 272 s each on 16 vCPUs (AMD EPYC, Intel Xeon).", "LC-ωPBE single point with a search for lower states in our DFT code, 6 runs (264 to 266 atoms): 65 to 80 s each on one H100.", "r²SCAN displacements of hydrogen in our DFT code, 3 runs (266 atoms): 393 to 430 s each on 16 vCPUs (AMD EPYC 9755, Intel Xeon 6975P-C).", "search of the reaction's routes with the learned potential PET-MAD (266 atoms): 1,062 s on 16 vCPUs (AMD EPYC).", "r²SCAN elastic band in our DFT code, 6 runs (266 atoms): 77 to 128 s each on one H100."]}